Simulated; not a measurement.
{"formula": "Y3Rh9Sn3As2", "space_group": "P-62m", "property": "band gap", "method": {"name": "HSE06, without phonons or spin–orbit coupling, but for the values that name the coupling", "program": "dft", "known_error": "In our tests HSE06 closed several narrow gaps, of up to 0.3 eV, and an optical one of 0.75 eV. A zero can also be false where the real crystal has a lower symmetry."}, "values": {"band_gap_eV": 0.0, "band_gap_with_spin_orbit_eV": 0.0}, "structure": {"cell": {"a": 9.668, "c": 3.629}, "sites": [["Y", "3f", 0.3958, 0, 0], ["Rh", "3g", 0.1643, 0, 0.5], ["Rh", "6k", 0.1803, 0.7013, 0.5], ["Sn", "3f", 0.7624, 0, 0], ["As", "2c", "1/3", "2/3", 0]], "relaxed_in": "r²SCAN", "starting_structure": "a guess, made by putting other elements into another crystal's structure, and relaxing or resizing it with learned potentials"}, "ground_state": {"method": "r²SCAN", "program": "dft", "energy_above_hull_meV_per_atom": 0, "band_gap_eV": 0.0, "band_gap_with_spin_orbit_eV": 0.0, "magnetic_order": "none"}, "notes_on_the_results": {"notes": ["When HSE06 is made self-consistent with spin–orbit coupling, there is still no gap."]}, "run_times": {"this_property": ["HSE06 single point with band energies (17 atoms, 72 k-points, bands at 6 k-points): 2.8 min on 16 vCPUs (Intel Xeon).", "r²SCAN+SOC single point with band energies (17 atoms, 144 k-points, with a search for the band edges over many further k-points): 4.5 min on 16 vCPUs (Intel Xeon).", "HSE06+SOC single point with band energies (17 atoms, 72 k-points, bands at 4 k-points): 35 min on 16 vCPUs (Intel Xeon).", "Together these used 11 vCPU-hours."]}}